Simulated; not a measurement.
{"film": "amorphous In–Ga oxide (In:Ga = 1:1)", "defect": "one H in an oxygen vacancy", "method": "Plane-wave PAW DFT in VASP 6.6.1, with the potentials In_d, Ga_d_GW, Zn, O and H, at 450 eV, in a periodic amorphous cell of about 72 metal atoms, made self-consistent at the one k-point (¼, ¼, ¼). Each run begins with a rough one in PBEsol, which in a charged cell gives a BRMIX warning, as it starts from neutral atoms. Every run is a single point at a structure that r²SCAN relaxed in our DFT code, in a cell that a learned potential had quenched. A defect's structure is a minimum from a search about one site. It needn't be the lowest there, nor its charge the stable one. The cell has one defect for about 100 O, and a uniform background cancels any charge. Its O are matched to the perfect film's by the least movement, which also names any vacant site, and a distance from the defect is from the nearest of that site and its H. r²SCAN and LAK are meta-GGAs, and HSE06 is a screened hybrid. A hyperfine coupling, as ESR or ENDOR sees it, is between the cell's one unpaired electron and a nucleus, with the atoms at rest, scalar relativity and no spin–orbit coupling. It has an isotropic (Fermi contact) part and a dipolar one, and its principal values include both. The core's polarisation is included for O, and left out for the metals. The nuclear g-factors are 5.586 for ¹H, −0.758 for ¹⁷O, 1.231 for ¹¹⁵In, 1.344 for ⁶⁹Ga and 0.350 for ⁶⁷Zn, from PySCF's table. An atom's spin is that within its own sphere, so the atoms' spins add up to less than one, and H's small sphere holds only about 37% of a neutral H atom's. The spread is the share of the atoms over which the spin lies, by the participation ratio of their spins' sizes. The pattern's standard deviation is that in field of all the ESR lines together, resolved splittings included, from the couplings of all the cell's In, Ga and H, taken as those isotopes, over all directions, at a g of 2 and in a much greater field. It isn't one line's width, and where one nucleus gives most of it, ESR may see separate lines. In, Ga and Zn count as bonded to O within 2.65, 2.35 and 2.5 Å, and to H within 2.45, 2.2 and 2.25, and H to O within 1.3.", "film's_making": "The film is modelled by 8 cubic, periodic and stoichiometric cells of 180 atoms, with no surface and no hydrogen of their own. A learned potential cooled each from a melt, at 10 K/ps from 1,900 to 700 K, at no pressure. r²SCAN relaxed the cells to zero pressure, though a cube keeps a shear stress of about 1 GPa, and aged them: it put a vacancy (neutral, and +2) or a proton at each O, or a hydride beside each metal atom, relaxed, undid that and relaxed again, and kept any form that was over 0.04 eV lower with no O–O or metal–metal bond. A wider search can still find lower ones. A sputtered or ALD film isn't made so, and its structure may differ.", "known_errors": "Such a form is almost never the stable one, and many sites have none. Of about 2,100, 99% lay over the mean of the two neighbouring charges in HSE06, and a neutral H atom by 1.7 to 3.2 eV. In eight small radicals in r²SCAN, each element's largest principal values were on average within 3% of those of PySCF with all electrons. In another, whose spin lies in a p orbital of O, r²SCAN's isotropic part there was 50% too large, and HSE06's 4%. At a Zn with spin in its d shell, the core's term that is left out can exceed the isotropic coupling. In six defects' cells in r²SCAN, four k-points moved the largest isotropic coupling by at most 3%, though in three the gap closed, so a larger cell, which wasn't tried, might not hold the electron so. LAK's and HSE06's values are at r²SCAN's structure, and would differ at their own. No second code has repeated a film.", "lab_check": "Against the largest principal values at ten nuclei, of interstitial Zn in ZnSe, H in CaF₂, muonium in MgO and the radicals ZnH, GaO and InO, HSE06's median miss was 5%, with eight within 30%, which passes our bars of 15% and three quarters. r²SCAN's was 5%, and LAK's 6%. But the only Ga and In among them, in GaO and InO, were 46 and 68% too small in HSE06, 30 and 44% in r²SCAN, and 10 and 12% in LAK. We found no measured coupling of a vacancy, or in a film.", "series": "Hyperfine couplings: single H atoms in oxygen vacancies in amorphous In–Ga oxide (In:Ga = 1:1)", "cell": {"name": "cell 4, site 163", "atoms_with_no_defect": "In36 Ga36 O108", "side_Å": 13.31, "film's_density_g/cm³": 6.02}, "charge": "0", "hydrogen_is": "H on metal", "metals_about_the_vacant_site_in_the_perfect_film": "In3", "atoms_within_4_Å_of_the_defect_or_described_below,_by_their_numbers_in_this_cell,_xyz_in_Å": "the vacant site: 0.15 -0.03 0.12; H 179: 0.00 0.00 0.00; In 4: -0.84 -1.62 0.27; In 3: -0.17 1.53 -1.18; O 123: 0.46 -2.37 -1.22; O 122: -1.40 2.30 0.35; O 156: 1.37 0.43 -2.35; O 99: 2.15 0.54 1.98; O 157: -2.72 -0.90 0.70; O 136: -2.16 0.96 -1.92; Ga 58: 1.52 -1.39 -2.38; O 142: -1.18 -0.53 3.00; In 2: 0.41 0.95 3.30; In 30: -3.19 1.02 0.11; O 172: -0.35 -2.92 1.75; O 72: 2.34 2.69 -0.17; In 23: 3.28 -1.09 1.50; Ga 55: 2.54 2.32 1.60; O 160: 0.96 2.76 2.47; O 82: 2.54 -2.83 0.86; O 89: -0.01 2.97 -2.64; In 26: 0.51 -0.82 -5.86; Ga 65: -3.07 -0.64 2.88", "about_this_form": ["In r²SCAN this form's highest filled level lies over the conduction edge or within 0.3 eV of it, so in a larger cell the band may take its electrons."], "electrons": "one more than O²⁻, OH⁻, H⁻ and H₂ need", "spin's_spread": {"r²SCAN": 0.025, "LAK": 0.024, "HSE06": 0.019}, "atom_with_the_most_spin_in_its_sphere": {"r²SCAN": "In 2", "LAK": "In 2", "HSE06": "In 2"}, "nuclei,_which_are_any_H_and_the_atoms_with_the_most_spin_or_contact_density": [{"nucleus": "¹H of atom 179", "neighbours_(and_how_many_O_each_metal_has)": "In at 1.85 Å (4 O), In at 1.94 Å (4 O); nearest O at 2.70 and 2.71 Å", "spin_in_s,_p_and_d": {"r²SCAN": "0.002 0.000 0.000", "LAK": "0.002 0.000 0.000", "HSE06": "0.001 0.000 0.000"}, "isotropic_coupling_MHz": {"r²SCAN": 7.7, "LAK": 6.2, "HSE06": 5.1}, "principal_values_MHz": {"r²SCAN": [6.8, 7.1, 9.1], "LAK": [5.2, 5.6, 7.7], "HSE06": [4.1, 4.4, 6.8]}}, {"nucleus": "¹¹⁵In of atom 2", "neighbours": "O at 2.07, 2.19, 2.22 and 2.60 Å; nearest metal Ga at 2.89 Å", "from_the_defect_Å": 3.34, "in_the_perfect_film": "O at 2.06, 2.09, 2.11, 2.25 and 2.29 Å; nearest metal Ga at 2.98 Å", "moved_from_there_Å": 1.43, "spin_in_s,_p_and_d": {"r²SCAN": "0.234 0.066 0.002", "LAK": "0.251 0.071 -0.003", "HSE06": "0.286 0.065 0.005"}, "isotropic_coupling_MHz": {"r²SCAN": 7643, "LAK": 8032, "HSE06": 8359}, "principal_values_MHz": {"r²SCAN": [7577, 7579, 7773], "LAK": [7956, 7956, 8183], "HSE06": [8287, 8289, 8500]}}, {"nucleus": "¹⁷O of atom 142", "neighbours_(and_how_many_O_each_metal_has)": "Ga at 1.84 Å (4 O), Ga at 1.90 Å (5 O), In at 2.19 Å (4 O)", "from_the_defect_Å": 3.21, "in_the_perfect_film": "Ga at 1.84 Å (4 O), Ga at 1.91 Å (5 O), In at 2.11 Å (5 O)", "moved_from_there_Å": 0.13, "spin_in_s,_p_and_d": {"r²SCAN": "0.011 0.064 0.000", "LAK": "0.011 0.067 0.000", "HSE06": "0.013 0.067 0.000"}, "isotropic_coupling_MHz": {"r²SCAN": -103, "LAK": -102, "HSE06": -116}, "principal_values_MHz": {"r²SCAN": [-90, -90, -128], "LAK": [-90, -90, -127], "HSE06": [-102, -102, -144]}}, {"nucleus": "¹⁷O of atom 160", "neighbours_(and_how_many_O_each_metal_has)": "Ga at 1.80 Å (5 O), Ga at 1.86 Å (4 O), In at 2.07 Å (4 O)", "from_the_defect_Å": 3.74, "in_the_perfect_film": "Ga at 1.80 Å (5 O), Ga at 1.88 Å (4 O), In at 2.06 Å (5 O)", "moved_from_there_Å": 0.04, "spin_in_s,_p_and_d": {"r²SCAN": "0.006 0.050 0.000", "LAK": "0.006 0.055 0.000", "HSE06": "0.007 0.053 0.000"}, "isotropic_coupling_MHz": {"r²SCAN": -57.6, "LAK": -57.9, "HSE06": -60.5}, "principal_values_MHz": {"r²SCAN": [-47.1, -47.3, -78.3], "LAK": [-47.3, -47.9, -78.5], "HSE06": [-49.2, -49.5, -83.0]}}, {"nucleus": "⁶⁹Ga of atom 65", "neighbours": "O at 1.86, 1.87, 1.90, 1.94 and 2.22 Å; nearest metal Ga at 3.15 Å", "from_the_defect_Å": 4.26, "in_the_perfect_film": "O at 1.86, 1.86, 1.91, 1.94 and 2.22 Å; nearest metal Ga at 3.16 Å", "moved_from_there_Å": 0.03, "spin_in_s,_p_and_d": {"r²SCAN": "0.005 0.005 0.002", "LAK": "0.005 0.005 0.002", "HSE06": "0.005 0.006 0.002"}, "isotropic_coupling_MHz": {"r²SCAN": 105, "LAK": 93, "HSE06": 104}, "principal_values_MHz": {"r²SCAN": [101, 102, 113], "LAK": [88, 89, 101], "HSE06": [99, 100, 112]}}, {"nucleus": "¹¹⁵In of atom 26", "neighbours": "O at 2.12, 2.13, 2.18, 2.19 and 2.29 Å; nearest metal Ga at 3.06 Å", "from_the_defect_Å": 5.94, "in_the_perfect_film": "O at 2.12, 2.13, 2.16, 2.20 and 2.26 Å; nearest metal Ga at 3.07 Å", "moved_from_there_Å": 0.04, "spin_in_s,_p_and_d": {"r²SCAN": "0.004 0.000 0.000", "LAK": "0.003 0.000 0.000", "HSE06": "0.003 0.000 0.000"}, "isotropic_coupling_MHz": {"r²SCAN": 126, "LAK": 92, "HSE06": 95}, "principal_values_MHz": {"r²SCAN": [125, 126, 126], "LAK": [92, 92, 93], "HSE06": [95, 95, 96]}}, {"nucleus": "¹¹⁵In of atom 23", "neighbours": "O at 1.99, 2.05, 2.07 and 2.13 Å; nearest metal In at 3.17 Å", "from_the_defect_Å": 3.59, "in_the_perfect_film": "O at 2.00, 2.02, 2.10 and 2.14 Å; nearest metal In at 3.19 Å", "moved_from_there_Å": 0.08, "spin_in_s,_p_and_d": {"r²SCAN": "0.003 0.001 0.000", "LAK": "0.002 0.001 0.000", "HSE06": "0.002 0.001 0.000"}, "isotropic_coupling_MHz": {"r²SCAN": 82.7, "LAK": 61.6, "HSE06": 68.6}, "principal_values_MHz": {"r²SCAN": [80.4, 80.9, 86.7], "LAK": [59.3, 59.8, 65.6], "HSE06": [66.2, 66.6, 73.0]}}], "ESR_pattern's_standard_deviation_mT": {"whole": {"r²SCAN": 784.6, "LAK": 824.3, "HSE06": 857.9}, "without_the_nucleus_that_adds_most": {"r²SCAN": 23.0, "LAK": 16.3, "HSE06": 16.2}}, "run_times": ["r²SCAN single point with spin, and hyperfine couplings, in VASP (180 atoms): 2,399 s on 16 vCPUs (AMD EPYC).", "LAK single point with spin, and hyperfine couplings, in VASP (180 atoms): 2,947 s on 16 vCPUs (AMD EPYC).", "HSE06 single point with spin, and hyperfine couplings, in VASP (180 atoms): 5,006 s on 32 vCPUs (AMD EPYC)."]}